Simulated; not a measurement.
{"formula": "Ag2ZnSiS4", "space_group": "Pc", "property": "Raman spectrum", "method": {"name": "harmonic modes at Γ, from force constants, Born charges and Raman tensors by perturbation theory in r²SCAN, with Placzek's formula for a powder's areas at 532 nm and 300 K, off resonance", "program": "The DFT code, with our own scripts for the modes, their symmetries and their areas", "known_error": "In our tests on 40 insulators, half of 110 measured Raman lines were met within 1.4%, and nine in ten within 7%; the line of largest area was the one that is measured strongest in 8 of 10 crystals (whose spectra we took from memory), and no efficiency was set against a measured one."}, "notes": ["Strongest means of largest area. Widths aren't calculated, and a narrow line may stand taller.", "Only a few kinds of bond are examined in naming a mode's motion, so it may also stretch others.", "The remaining notes are on the crystal's structure and ground state.", "r²SCAN puts Cu's and Ag's filled d levels too high, so such a compound's gap is typically 0.6 to 1.1 eV too narrow, and can close."], "caution": "Some of these results are doubtful; see the notes after them.", "structure": {"cell": {"a": 6.427, "b": 6.553, "c": 10.163, "beta": 128.8}, "sites": [["Ag", "2a", 0, 0.1536, 0], ["Ag", "2a", 0.234, 0.3205, 0.7475], ["Zn", "2a", 0.7418, 0.3142, 0.242], ["Si", "2a", 0.4979, 0.184, 0.4951], ["S", "2a", 0.1529, 0.1994, 0.4816], ["S", "2a", 0.4096, 0.3156, 0.2733], ["S", "2a", 0.6124, 0.1265, 0.0075], ["S", "2a", 0.8166, 0.3406, 0.7188]], "relaxed_in": "r²SCAN", "starting_structure": "a calculated one from the Materials Project"}, "values": {"lines_allowed_by_symmetry": 45, "strongest_line_cm-1": 398, "strongest_line_percent_of_area": 23, "strongest_line_efficiency_1e-9_per_cm_per_sr": 400, "total_efficiency_1e-9_per_cm_per_sr": 1700, "lines": [{"frequency_cm-1": 34, "symmetry": "A″", "area_percent_of_strongest": null, "kinetic_energy_and_motion": "Ag 85%"}, {"frequency_cm-1": 35, "symmetry": "A′", "area_percent_of_strongest": null, "kinetic_energy_and_motion": "Ag 81%"}, {"frequency_cm-1": 40, "symmetry": "A″", "area_percent_of_strongest": null, "kinetic_energy_and_motion": "Ag 78%"}, {"frequency_cm-1": 44, "symmetry": "A′", "area_percent_of_strongest": null, "kinetic_energy_and_motion": "Ag 87%"}, {"frequency_cm-1": 50, "symmetry": "A′", "area_percent_of_strongest": null, "kinetic_energy_and_motion": "Ag 86%"}, {"frequency_cm-1": 53, "symmetry": "A″", "area_percent_of_strongest": 2, "kinetic_energy_and_motion": "Ag 76%"}, {"frequency_cm-1": 63, "symmetry": "A″", "area_percent_of_strongest": 2, "kinetic_energy_and_motion": "Ag 83%"}, {"frequency_cm-1": 63, "symmetry": "A′", "area_percent_of_strongest": 2, "kinetic_energy_and_motion": "Ag 84%"}, {"frequency_cm-1": 64, "symmetry": "A″", "area_percent_of_strongest": "<1", "kinetic_energy_and_motion": "Ag 89%"}, {"frequency_cm-1": 82, "symmetry": "A″", "area_percent_of_strongest": 6, "kinetic_energy_and_motion": "Ag 47%, Zn 33%"}, {"frequency_cm-1": 92, "symmetry": "A′", "area_percent_of_strongest": 12, "kinetic_energy_and_motion": "Zn 50%, Ag 27%, S 16%"}, {"frequency_cm-1": 96, "symmetry": "A′", "area_percent_of_strongest": 5, "kinetic_energy_and_motion": "Ag 47%, Zn 30%, S 16%"}, {"frequency_cm-1": 103, "symmetry": "A″", "area_percent_of_strongest": "<1", "kinetic_energy_and_motion": "Zn 68%, S 20%"}, {"frequency_cm-1": 104, "symmetry": "A′", "area_percent_of_strongest": 2, "kinetic_energy_and_motion": "Zn 52%, Ag 29%"}, {"frequency_cm-1": 122, "symmetry": "A″", "area_percent_of_strongest": 2, "kinetic_energy_and_motion": "Zn 55%, Ag 30%"}, {"frequency_cm-1": 158, "symmetry": "A′", "area_percent_of_strongest": 13, "kinetic_energy_and_motion": "S 48%, Zn 26%, Si 16%"}, {"frequency_cm-1": 160, "symmetry": "A″", "area_percent_of_strongest": 5, "kinetic_energy_and_motion": "S 61%, Si 24%"}, {"frequency_cm-1": 164, "symmetry": "A″", "area_percent_of_strongest": 9, "kinetic_energy_and_motion": "S 55%, Zn 28%"}, {"frequency_cm-1": 182, "symmetry": "A′", "area_percent_of_strongest": 16, "kinetic_energy_and_motion": "S 44%, Zn 28%, Si 16%"}, {"frequency_cm-1": 189, "symmetry": "A′", "area_percent_of_strongest": 9, "kinetic_energy_and_motion": "S 57%, Si 17%, Zn 16%"}, {"frequency_cm-1": 194, "symmetry": "A′", "area_percent_of_strongest": 21, "kinetic_energy_and_motion": "S 89%"}, {"frequency_cm-1": 202, "symmetry": "A″", "area_percent_of_strongest": "<1", "kinetic_energy_and_motion": "S 57%, Si 20%"}, {"frequency_cm-1": 210, "symmetry": "A″", "area_percent_of_strongest": 23, "kinetic_energy_and_motion": "S 86%"}, {"frequency_cm-1": 221, "symmetry": "A″", "area_percent_of_strongest": 1, "kinetic_energy_and_motion": "S 85%"}, {"frequency_cm-1": 227, "symmetry": "A′", "area_percent_of_strongest": 12, "kinetic_energy_and_motion": "S 84%"}, {"frequency_cm-1": 239, "symmetry": "A″", "area_percent_of_strongest": 1, "kinetic_energy_and_motion": "S 89%"}, {"frequency_cm-1": 242, "symmetry": "A′", "area_percent_of_strongest": 12, "kinetic_energy_and_motion": "S 93%"}, {"frequency_cm-1": 251, "symmetry": "A″", "area_percent_of_strongest": 10, "kinetic_energy_and_motion": "S 83%"}, {"frequency_cm-1": 256, "symmetry": "A′", "area_percent_of_strongest": 28, "kinetic_energy_and_motion": "S 85%"}, {"frequency_cm-1": 267, "symmetry": "A″", "area_percent_of_strongest": 6, "kinetic_energy_and_motion": "S 81%"}, {"frequency_cm-1": 270, "symmetry": "A′", "area_percent_of_strongest": 72, "kinetic_energy_and_motion": "S 96%"}, {"frequency_cm-1": 303, "symmetry": "A″", "area_percent_of_strongest": 13, "kinetic_energy_and_motion": "S 83%"}, {"frequency_cm-1": 306, "symmetry": "A′", "area_percent_of_strongest": 8, "kinetic_energy_and_motion": "S 84%"}, {"frequency_cm-1": 307, "symmetry": "A″", "area_percent_of_strongest": 1, "kinetic_energy_and_motion": "S 89%"}, {"frequency_cm-1": 310, "symmetry": "A′", "area_percent_of_strongest": 14, "kinetic_energy_and_motion": "S 80%"}, {"frequency_cm-1": 318, "symmetry": "A′", "area_percent_of_strongest": 11, "kinetic_energy_and_motion": "S 80%"}, {"frequency_cm-1": 325, "symmetry": "A″", "area_percent_of_strongest": 6, "kinetic_energy_and_motion": "S 86%"}, {"frequency_cm-1": 395, "symmetry": "A″", "area_percent_of_strongest": "<1", "kinetic_energy_and_motion": "S 98%"}, {"frequency_cm-1": 398, "symmetry": "A′", "area_percent_of_strongest": 100, "kinetic_energy_and_motion": "S 100%"}, {"frequency_cm-1": 484, "symmetry": "A′", "area_percent_of_strongest": "<1", "kinetic_energy_and_motion": "Si 61%, S 39%; stretches Si–S"}, {"frequency_cm-1": 493, "symmetry": "A′", "area_percent_of_strongest": "<1", "kinetic_energy_and_motion": "Si 60%, S 40%; stretches Si–S"}, {"frequency_cm-1": 501, "symmetry": "A″", "area_percent_of_strongest": "<1", "kinetic_energy_and_motion": "Si 61%, S 39%; stretches Si–S"}, {"frequency_cm-1": 502, "symmetry": "A′", "area_percent_of_strongest": "<1", "kinetic_energy_and_motion": "Si 62%, S 38%; stretches Si–S"}, {"frequency_cm-1": 512, "symmetry": "A″", "area_percent_of_strongest": "<1", "kinetic_energy_and_motion": "Si 63%, S 37%; stretches Si–S"}, {"frequency_cm-1": 516, "symmetry": "A″", "area_percent_of_strongest": "<1", "kinetic_energy_and_motion": "Si 62%, S 38%; stretches Si–S"}], "optical_modes_by_where_symmetry_allows_them": {"Raman and infrared": "22A′ + 23A″"}, "mean_electronic_permittivity": 5.81}, "ground_state": {"method": "r²SCAN", "program": "dft", "energy_above_hull_meV_per_atom": 0, "magnetic_order": "none"}, "notes_on_the_results": {"notes": ["Its lines under 50 cm⁻¹ aren't counted among the strongest, in the shares or in the efficiencies. They lie close to the laser's own line, and their areas go nearly as the inverse square of an unsure frequency. As calculated, and in percent of the strongest line above 50 cm⁻¹, those areas are 13 at 34, 13 at 35, 7 at 40, 17 at 44 and 4 at 50 cm⁻¹.", "The line at 270 cm⁻¹ is 72% as strong as the strongest, so the calculation's error could make them change places.", "In the vibration at 398 cm⁻¹, with the largest move of an atom taken as 0.1 Å, the first-order changes of length include +0.09 to +0.10 Å for Si–S (2.13 to 2.14 Å long), −0.07 to −0.05 Å for Zn–S (2.32 to 2.36 Å long, and changing most at 2.33) and −0.03 to −0.02 Å for Ag–S (2.51 to 2.61 Å long).", "For the three strongest lines above 50 cm⁻¹, the sites with at least 15% of the kinetic energy are: S1 (27%), S3 (25%), S4 (25%) and S2 (22%) in the A′ line at 398 cm⁻¹; S2 (43%) and S4 (27%) in the A′ line at 270 cm⁻¹; S3 (38%), S1 (25%) and S2 (15%) in the A′ line at 256 cm⁻¹. An element's sites are numbered in the structure's order.", "With a least direct gap of only 2.36 eV in r²SCAN, the Raman strengths are rough, and in our test a gap of 1.2 eV gave ZnO the wrong strongest line. They grow fast as a gap narrows, so any error in the gap shows in them, and a laser of 2.33 eV that is near the real gap, or above it, gives other strengths, by resonance.", "Polar modes are given at their transverse frequencies, with only the Raman area that is scattered within about 15 cm⁻¹ of those. Their longitudinal and oblique waves scatter at other frequencies, up to 534 cm⁻¹, and are left out of the lines, the total and the shares.", "A separate calculation of its harmonic spectrum, by frozen waves, found no imaginary mode at its own wavevectors."]}, "run_times": {"this_property": ["r²SCAN DFPT Γ-point phonons, permittivity and Born charges with their ground state (16 atoms, 48 k-points, further k-points of its own for the field's response): 1.8 min on 16 vCPUs (AMD EPYC).", "r²SCAN DFPT Raman tensors and χ⁽²⁾ with their ground state (16 atoms, 48 k-points, 180-point k-mesh for the density and further k-points of its own for the field's response): 7.1 min on 16 vCPUs (AMD EPYC).", "Together these used 2.4 vCPU-hours."]}}